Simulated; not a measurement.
{"formula": "Hf2GeSi", "space_group": "Amm2", "property": "optical response and colour of a metal", "method": {"name": "r²SCAN", "program": "dft", "known_error": "In our tests on 21 metals, its reflectance near 633 nm missed the measured one by 4 percentage points in the median, but by 19 to 28 in copper, TiN and AuAl₂, and in an earlier test by 38 in VN."}, "notes": ["The spectrum is that of independent particles, without local fields or spin–orbit coupling. The free electrons' damping isn't calculated, but taken as 0.1 eV. The transitions between bands are smeared by 0.1 eV, and their lifetimes, which would smooth peaks and dips, are left out.", "A reflectance is a flat surface's at normal incidence, and the colour is that of its mirror reflection in daylight. They and ε are means over polarisations. The film is free-standing and has that mean ε, and the sunlight is AM1.5G. The sphere is far smaller than the wavelength, and a value for a range is a mean over photon energy.", "The lowest plasmon is taken as the first energy at which ε₁ rises through zero with an ε₂ under 2, or under 5 if that zero is sharp. The strongest peak of energy loss can lie far higher. Over 8 eV ε₁ often grazes zero, so the plasmon can be many eV wide, and another zero could have counted. Its energy hasn't been tested against measurement."], "structure": {"cell": {"a": 3.775, "b": 3.73, "c": 9.91}, "sites": [["Hf", "2a", 0, 0, 0], ["Hf", "2b", 0.5, 0, 0.2906], ["Ge", "2a", 0, 0, 0.7267], ["Si", "2b", 0.5, 0, 0.5596]], "relaxed_in": "r²SCAN", "starting_structure": "a calculated one from the Alexandria database"}, "values": {"unscreened_plasma_energy_of_free_electrons_eV": 3.5, "least_unscreened_plasma_energy_over_polarisations_eV": 3.31, "polarisation_of_plasmon_and_onset": "along a", "lowest_plasmon_eV": 18.91, "interband_onset_eV": null, "reflectance_percent": {"450 nm": 47, "550 nm": 48, "633 nm": 50, "650 nm": 51}, "permittivity_at_633_nm": {"ε1": 2.9, "ε2": 19}, "interband_ε2": {"0.5 eV": 63, "0.75 eV": 50, "1 eV": 37, "1.25 eV": 29, "1.5 eV": 22, "2 eV": 18, "3 eV": 15, "5 eV": 12}, "colour_CIELAB": {"L*": 75, "a*": 1, "b*": 1, "C*": 1}, "sunlight_absorbed_by_an_opaque_piece_percent": 45, "daylight_through_a_10_nm_film_percent": 25, "width_of_hyperbolic_range_eV": 0.0, "absorption_of_a_small_sphere_in_water_um2_per_um3": {"400 to 700 nm": 14, "700 to 1350 nm": 5.5}, "mean_interband_ε2_from_800_to_2500_nm": 39}, "ground_state": {"method": "r²SCAN", "program": "dft", "energy_above_hull_meV_per_atom": 27, "magnetic_order": "none"}, "notes_on_the_results": {"notes": ["The free electrons' plasma energy is 3.50 eV (3.8 along a, 3.4 along b and 3.3 along c). The plasmon is given for light polarised along a, where the crystal conducts best. That polarisation's ε₁ first rises through zero at 1.57 eV, but with an ε₂ of 20 that is too damped to count as a plasmon. The lowest zero that is sharp, or has little loss, is the plasmon at 18.91 eV.", "For light polarised along a, the ε₂ of the transitions between bands is already over 1 at 0.3 eV, the lowest energy that is looked at, so no onset is given. A clear window, in which it stays under 1 just above the plasmon, is looked for only where the plasmon lies under 5 eV.", "At 633 nm, depending on the polarisation, it reflects 49% along a, 49% along b and 53% along c, a contrast of 4 points.", "The absorption of a small sphere of it in water has no strong, clear peak between 0.5 and 5 eV, but rises to 39 μm² per μm³ by 5 eV. The sphere's plasmon needs ε₁ near −3.5 and a small ε₂.", "From 0.49 eV to 1.66 eV, ε₁ is negative for one polarisation and positive for another, and that is the widest of several such stretches. But to count as hyperbolic it has to be larger in size than ε₂ in both, and no such range is 0.05 eV wide. Within that stretch it comes nearest at 0.65 eV, where ε is −26 + 71i along a, −1.2 + 63i along b and 11 + 48i along c.", "The remaining notes are on the crystal's structure and ground state.", "The crystal lies 27 meV per atom above another structure of this formula, one built by analogy with a form of Ce₂GeSi, in space group P2_1/m."]}, "run_times": {"this_property": ["r²SCAN single point with independent-particle optics (4 atoms, 864 k-points, 432-point k-mesh for the optics, 68 bands, k·p interpolation between the k-points): 51 s on 4 vCPUs (Intel Xeon)."]}}